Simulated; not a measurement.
{"formula": "TaSi2", "space_group": "P6_422", "property": "surface energy and work function", "of": {"face": "(1 0 -1 1)", "termination": "half a plane of Si, with Si at 0.67 Å beneath it as cut"}, "method": {"name": "r²SCAN on a slab", "program": "dft", "known_error": "In our r²SCAN tests, work functions were 0.2 eV too low on average and up to 0.7 (37 faces of 16 crystals), and five elements' mean surface energies within 21% of measurement; compounds' are untested."}, "notes": ["The surface stress is rough: in our test on one face of a metal, it went from 0.8 to 1.9 N/m with the mesh and the thickness.", "The cut leaves half of one plane on each side, and a face that ends in a whole plane can have very different values.", "The cut breaks 27.0 Si–Si (2.55 to 2.83 Å), 27.0 Ta–Si (2.60 to 2.83 Å) and 5.4 Ta–Ta (3.24 Å) bonds per nm², for the two new faces together.", "The slab is bare and stoichiometric. A learned potential (PET-OMat) chose its cut and starting positions, from which r²SCAN relaxed it. A reconstruction may have been missed, and no other thickness was tried.", "The values leave out spin–orbit coupling."], "structure": {"cell": {"a": 4.78, "c": 6.555}, "sites": [["Ta", "3c", 0.5, 0, 0], ["Si", "6i", 0.1583, 0.3166, 0]], "relaxed_in": "r²SCAN", "starting_structure": "a measured one from the Crystallography Open Database", "slab": {"atoms": 27, "thickness_A": 10.5, "surface_cell": {"a": 4.78, "b": 8.11, "gamma": 72.9}}}, "values": {"surface_energy_J_per_m2": 1.99, "work_function_eV": 4.66, "tensile_surface_stress_averaged_over_directions_N_per_m": 2.5, "outer_atoms_move_out_from_slab_middle_A": {"Si": -0.17}}, "measured": ["Measured on TaSi2 (P6222): work function 4.71 eV (298 K)."], "ground_state": {"method": "r²SCAN", "program": "dft", "energy_above_hull_meV_per_atom": 0, "magnetic_order": "none"}, "notes_on_the_results": {"notes": ["Relaxing forms new Si–Si bonds of 2.53 Å in place of severed ones.", "Another cut of this face gives 2.21 J/m², as the mean of its two sides."]}, "run_times": {"this_property": ["The learned potential PET-OMat, first guess at the structure, which DFT may not use (9 atoms): 9 s on 4 vCPUs (Intel Xeon).", "The learned potential PET-OMat, screening and relaxations of candidate slabs, 4 runs (at most 112 atoms): from 24 s (1 face) to 4.0 min (14 faces) on 16 vCPUs, summing to 5.9 min.", "r²SCAN relaxation in a fixed cell, 6 runs (cell with vacuum): from 61 s (18 atoms, 64 k-points, 8 steps) to 10 min (54 atoms, 24 k-points, 7 steps) on 16 vCPUs (AMD EPYC), summing to 24 min.", "r²SCAN single point, 7 runs: from 17 s (18 atoms, 144 k-points, cell with vacuum) to 93 s (27 atoms, 84 k-points, cell with vacuum) on 16 vCPUs, summing to 5.6 min.", "r²SCAN single point, 3 runs (9 atoms): from 17 s (1,440 k-points) to 77 s (1,596 k-points) on 4 vCPUs (AMD EPYC), summing to 2.4 min.", "Together these used 9.6 vCPU-hours.", "These runs were for 6 cuts of its faces together."]}}